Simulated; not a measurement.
{"formula": "C3H11Br3InNSi", "space_group": "P2_1/c", "property": "refractive index and optical absorption", "method": {"name": "r²SCAN+rVV10 by independent particles, moved to HSE06's gap, without excitons, local fields, phonons or spin–orbit coupling", "program": "dft", "known_error": "In our tests on three crystals of molecules or rare-gas atoms the refractive index was 6 to 9% too high, partly because their relaxed cells are denser than the measured ones."}, "notes": ["The onsets rest on HSE06's gap, which is too narrow in such crystals, and leave out excitons, which lower a real edge and so take back much of that error, or reverse it. In our two tests, that gap lay 0.3 and 0.4 eV above the measured edge of absorption.", "The remaining notes are on the crystal's structure and ground state.", "In a crystal of molecules, the gap in r²SCAN+rVV10 was typically 35 to 45% narrower than by G₀W₀ in our tests."], "caution": "Some of these results are doubtful; see the notes after them.", "values": {"refractive_index_at_long_wavelengths": 1.7, "electronic_permittivity": 2.89, "refractive_index_at_589_nm": 1.73, "refractive_index_at_589_nm_by_polarisation": {"at 35° from a": 1.7, "at 51° from c": 1.74, "along b": 1.75}, "birefringence_at_long_wavelengths": 0.046, "birefringence_at_589_nm": 0.051, "abbe_number": 34, "onset_of_direct_absorption_at_1_per_μm_eV": 4.75, "onset_above_band_gap_eV": 0.03, "onset_of_direct_absorption_at_10_per_μm_eV": 5.22, "direct_absorption_at_589_nm_per_μm": 0, "efficiency_of_an_ideal_solar_cell_0.5_μm_thick_by_direct_absorption_percent": 0.0}, "structure": {"cell": {"a": 9.003, "b": 10.311, "c": 12.691, "beta": 106.68}, "sites": [["N", "4e", 0.1628, 0.244, 0.218], ["H", "4e", 0.0945, 0.2388, 0.138], ["H", "4e", 0.1641, 0.1513, 0.2478], ["H", "4e", 0.2624, 0.0537, 0.5691], ["H", "4e", 0.3046, -0.024, 0.6985], ["H", "4e", 0.3411, 0.1601, 0.0522], ["H", "4e", 0.4087, 0.063, 0.1704], ["H", "4e", 0.4573, 0.1275, 0.9094], ["H", "4e", 0.3979, 0.7134, 0.6303], ["H", "4e", 0.4564, 0.0216, 0.6438], ["H", "4e", 0.4572, 0.2006, 0.4084], ["H", "4e", 0.4639, 0.673, 0.3667], ["In", "4e", 0.023, 0.149, 0.8049], ["Si", "4e", 0.3601, 0.2118, 0.7188], ["C", "4e", 0.3435, 0.0509, 0.6517], ["C", "4e", 0.4171, 0.1592, 0.1364], ["C", "4e", 0.4788, 0.2128, 0.865], ["Br", "4e", 0.0232, 0.6858, 0.0632], ["Br", "4e", 0.165, 0.5476, 0.3969], ["Br", "4e", 0.2268, 0.5807, 0.8316]], "relaxed_in": "r²SCAN+rVV10", "starting_structure": "a calculated one from the Materials Project"}, "ground_state": {"method": "r²SCAN+rVV10", "program": "dft", "energy_above_hull_meV_per_atom": 51, "magnetic_order": "none"}, "notes_on_the_results": {"notes": ["Every transition is moved up by 0.79 eV, which makes the least direct gap 4.72 eV, as in HSE06. That is also its band gap.", "The transition across r²SCAN+rVV10's least direct gap, at Γ, is allowed: its Kane energy 2|p|²/m is 1.76 eV, as a mean over polarisations. That is summed over the 2 transitions within about 0.03 eV of the lowest.", "Some polarisation reaches 1 per μm at 4.73 eV, and at 4.97 eV all of them do, a spread of 0.24 eV. The first polarisation lies along b and the last at 39° from a, 90° apart.", "Up to 12 eV, the mean ε₂, smoothed by 0.1 eV, has peaks of 1.4 at 5.6 eV, 2.6 at 7.0 eV and 3.7 at 9.5 eV.", "Spin–orbit coupling, which is left out, narrows the band gap by 0.08 eV, and may move the onsets by as much."]}, "run_times": {"this_property": ["HSE06 single point with band energies (80 atoms, 4 k-points, bands at 6 k-points): 53 s on 32 vCPUs (Intel Xeon).", "r²SCAN+rVV10 single point with independent-particle optics (80 atoms, 20 k-points, 371 bands, k·p interpolation between the k-points): 81 s on 16 vCPUs (AMD EPYC).", "r²SCAN+rVV10 single point with independent-particle optics (80 atoms, 20 k-points, 1 k-point for the optics, 137 empty bands): 85 s on 16 vCPUs (Intel Xeon).", "Together these used 73 vCPU-minutes."]}}